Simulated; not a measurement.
{"formula": "Ca6HfO8", "space_group": "Fm-3m", "property": "point defect", "of": {"defect": "N on O's site", "site": ["O", "24e", 0.2202, 0, 0]}, "method": {"name": "HSE06 supercell at one k-point, with the atoms held where r²SCAN left them after a search in PBEsol, and corrected for its size", "program": "VASP 6.6.1, with our DFT code for the band gap and the permittivities, and pydefect 0.10.1 for the correction", "known_error": "Only two deep acceptors' levels were checked, which were 0.06 and 0.13 eV deeper than measured."}, "notes": ["Each charge's spin was chosen at a k-point that splits degenerate levels, and in PBEsol unless another came close there, so a higher one may be the true one. Only the nearest neighbours are listed, so longer bonds may be left out.", "The remaining notes are on the crystal's structure and ground state.", "The gap in r²SCAN is typically 20 to 30% too narrow, by our tests."], "caution": "Some of these results are doubtful; see the notes after them.", "structure": {"cell": {"a": 9.529}, "sites": [["Ca", "24d", 0, 0.25, 0.25], ["Hf", "4a", 0, 0, 0], ["O", "8c", 0.25, 0.25, 0.25], ["O", "24e", 0.2202, 0, 0]], "relaxed_in": "r²SCAN", "starting_structure": "a calculated one from the Materials Project"}, "values": {"host_band_gap_eV": 5.85, "stable_charges": [3, 2, 1, 0, -1], "transition_levels": [{"charges": "+3/+2", "above_valence_band_eV": 0.94, "below_conduction_band_eV": 4.91}, {"charges": "+2/+1", "above_valence_band_eV": 1.07, "below_conduction_band_eV": 4.77}, {"charges": "+1/0", "above_valence_band_eV": 1.42, "below_conduction_band_eV": 4.43}, {"charges": "0/-1", "above_valence_band_eV": 2.42, "below_conduction_band_eV": 3.43}]}, "ground_state": {"method": "r²SCAN", "program": "our DFT code", "energy_above_hull_meV_per_atom": 12, "magnetic_order": "none"}, "notes_on_the_results": {"notes": ["Charges from +3 to −1 were calculated, in a supercell of 60 atoms whose images lie 9.5 Å apart. There, at one mean-value k-point, away from Γ, VASP relaxed 22 defect structures with PBEsol, and then, with r²SCAN, the best at each charge that the defect held. A relaxation stops, often at its first step in the second functional, once it is predicted to gain under 4 meV more in the first or 8 meV in the second, and that gain is counted. One that runs out of steps may have up to 50 meV left. The size correction (after Kumagai and Oba) uses a static permittivity of 12.4. Of two sites it is on the one that is lowest at a charge of −1, by 0.10 eV in PBEsol. Its other charges were started only there, and on another site its levels may differ.", "VASP then ran HSE06 on five of the defect's structures and on the perfect cell, with the atoms held. Those are the states that were stable in r²SCAN or might become so, and the hybrid hasn't tested any other charge. The valence-band top is the perfect cell's highest level, moved by r²SCAN's step from its k-point to the true top, and the gap of 5.8 eV is HSE06's by our DFT code. These values leave out spin–orbit coupling, which narrows the ground state's gap by 0.04 eV.", "As the Fermi level rises through the gap, the defect's charge goes from +3 to +2, then +1, then 0, then −1. (+3/+2) lies 0.94 eV above the valence-band top and 4.91 eV below the conduction-band bottom. (+2/+1) lies 1.07 eV above the valence-band top and 4.77 eV below the conduction-band bottom. (+1/0) lies 1.42 eV above the valence-band top and 4.43 eV below the conduction-band bottom. (0/−1) lies 2.42 eV above the valence-band top and 3.43 eV below the conduction-band bottom.", "Counting from the valence-band top, the study from r²SCAN's energies, in the same gap, has (+3/+2) at 0.73 eV; (+2/+1) at 0.74 eV; (+1/0) at 1.42 eV; (0/−1) at 2.40 eV.", "At a charge of −1, it has 1 Hf at 2.03 Å and 4 Ca at 2.36 Å, where O had 1 Hf at 2.10 Å and 4 Ca at 2.40 Å. At a charge of 0, with one unpaired electron and 72% of the atoms' spin on one N, it has 1 Hf at 2.13 Å and 4 Ca at 2.45 Å, where O had 1 Hf at 2.10 Å and 4 Ca at 2.40 Å. At a charge of +1, with two unpaired electrons and 79% of the atoms' spin on one N, it has 1 Hf at 2.32 Å and 4 Ca at 2.46 to 2.55 Å, where O had 1 Hf at 2.10 Å and 4 Ca at 2.40 Å. At a charge of +2, with one unpaired electron and 66% of the atoms' spin on one N, it has 1 O at 1.43 Å, 1 Hf at 2.14 Å and 1 Ca at 2.25 Å, where O had 1 Hf at 2.10 Å and 4 Ca at 2.40 Å (of which 3 Ca are now 2.64 to 3.18 Å away), and lies 0.8 Å off the site, and one O atom has moved 0.8 Å towards the defect's site. At a charge of +3, it has 2 O at 1.49 Å, 1 Hf at 2.04 Å and 2 Ca at 2.39 Å, where O had 1 Hf at 2.10 Å and 4 Ca at 2.40 Å (of which 2 Ca are now 3.65 Å away), and lies 1.5 Å off the site.", "The charge +2 is stable by only 0.07 eV, which is within this method's error, so it may not be stable at all. HSE06 often makes so wide a gap too narrow, by a few tenths of an eV or, in the widest, by over 2 eV, so levels may lie further from one edge or both than is given, and one just inside the true gap may be missed."]}, "run_times": {"this_property": ["Our DFT code, r²SCAN single point (15 atoms, 4×4×4 k-mesh): 7 s on 4 vCPUs (AMD EPYC).", "Our DFT code, HSE06 single point (15 atoms, 3×3×3 k-mesh): 24 s on 16 vCPUs (AMD EPYC).", "Our DFT code, r²SCAN single point with band energies (15 atoms, 5×5×5 k-mesh, bands at 4 k-points): 7 s on 4 vCPUs (AMD EPYC).", "Our DFT code, r²SCAN DFPT Γ-point phonons, permittivity and Born charges with their ground state (15 atoms, 4×4×4 k-mesh, further k-points of its own for the field's response): 23 s on 16 vCPUs (AMD EPYC).", "pydefect, finite-size charge corrections, 28 runs: 2 to 3 s each on 4 vCPUs (AMD EPYC), summing to 79 s.", "Its runs, timed or not, include those on the perfect crystal, and the semilocal search for the defect's structures."]}}